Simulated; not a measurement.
{"formula": "ScNi2Pd", "space_group": "P4/mmm", "property": "magnetic ground state among collinear orders", "method": {"name": "r²SCAN", "program": "dft", "known_error": "On metals of V to Ni other than oxides and halides in our tests, it told rightly whether a magnet has a net moment or is an antiferromagnet in 82 of 96, made strong magnets' net moments 14% too large on average, and gave moments to 13 of 22 that have no magnetic order. Its competing phases and elements may have used any of our builds. Put on one zero, their energies agreed within 0.13 meV per atom in nine of ten, but about one magnetic run in fifty ended in another state."}, "notes": ["The moments are spins alone, and a site's is that within a sphere whose radius is about 0.4 of its atom's shortest bond.", "Moments that are too large can reverse the polarisation's sign, as they do in iron.", "In our tests r²SCAN made most magnetic metals' net moments too large, a few by over half. A weak moment can be several times too large, and even a large one may not be real."], "caution": "Some of these results are doubtful; see the notes after them.", "structure": {"cell": {"a": 3.788, "c": 3.774}, "sites": [["Sc", "1a", 0, 0, 0], ["Ni", "2e", 0, 0.5, 0.5], ["Pd", "1c", 0.5, 0.5, 0]], "relaxed_in": "r²SCAN", "starting_structure": "a calculated one from the Alexandria database"}, "values": {"magnetic_order": "ferromagnetic", "kind_of_order_is_decided_in_this_method": true, "net_moment_μB_per_formula_unit": 0.55, "magnetisation_T": 0.12, "site_moments_μB": {"Sc": -0.08, "Ni": 0.36, "Pd": 0.07}, "spin_polarisation_at_fermi_level_percent": -74, "list_of_orders": [{"order": "parallel spins", "energy_meV_per_magnetic_atom": 0}, {"order": "spins opposed in half of the Ni–Ni pairs at 3.77 Å", "energy_meV_per_magnetic_atom": 14.3}, {"order": "spins opposed in all of the Ni–Ni pairs at 3.77 Å (0.2 μB on Ni)", "energy_meV_per_magnetic_atom": 18.8}, {"order": "no moments", "energy_meV_per_magnetic_atom": 23}]}, "ground_state": {"method": "r²SCAN", "program": "dft", "energy_above_hull_meV_per_atom": 54}, "notes_on_the_results": {"notes": ["By their coarse meshes of k-points, the list's energies can be several meV off.", "The polarisation is averaged over about 0.1 eV, and is negative since it favours the minority spin.", "DFT often gives a metal weak moments that the real one lacks, so this one's may not be real.", "This is the lowest state found from eight collinear starts. The list's distances and energies, per Ni, are from rougher runs with fewer k-points, on the structure relaxed from parallel spins. With the two compared states relaxed and with the full k-points, the best other state of short period (spins opposed in all of the pairs at 3.77 Å) lies 19.4 meV per Ni higher. An order that turns over less often, as with two layers up and two down, or unevenly, as with one spin in four, lies closer to parallel spins, at +14.3 meV per Ni in the rougher runs, but isn't counted as the best other state."]}}